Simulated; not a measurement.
{"material": "amorphous Nb₀.₈P₀.₂O₂.₅ on 4H-SiC", "family": "amorphous insulators on GaN and silicon carbide", "design": {"channel": "4H-SiC", "host": "Nb", "guest": "P", "share": 0.2, "nitrogen": 0}, "what": "one periodic stack of amorphous Nb₀.₈P₀.₂O₂.₅ and 4H-SiC(0001), with two interfaces", "formula": "Nb21C120H24O77P5Si120", "method": "Quenched from the melt with the learned potential PET-MAD, and partly relaxed in r²SCAN with the channel's inner planes held. The barriers use this stack's line-up, HSE06 edges for the channel, and dielectric-dependent PBE0 edges for the vibrating glass. The channel is two mirrored halves, whose backs are capped with hydrogen and face each other across a gap.", "check_against_measurements": {"summary": "Barriers for holes were compared with 18 photoemission values from three groups, mostly of simple oxides on GaN. A change of insulator within one group's values was 0.63 eV off, against 1.03 eV for predicting no change, but among the metal oxides alone it was hardly better than predicting no change. Barriers for electrons failed the same check (1.6 eV off, no better than no change), and oxynitrides, the interface's own dipole and the other properties are unchecked.", "properties": {"barrier for holes": {"bar": "missed, with an error in a change of 0.63 eV, where 0.5 was allowed and predicting no change gives 1.03", "least_change_taken_as_resolved": "0.65 eV"}}, "failed": {"barrier for electrons": "an error in a change of 1.63 eV, against a bar of 0.50 and 1.60 for predicting no change"}}, "known_limit": "Against 12 measured cases on GaN and SiC, ten of this method's conduction edges were within about 0.8 eV, as often high as low. MgO's was about 3 eV too low, and that of an oxide of Al and Ti 1.5 eV too high. So a change in the barrier for electrons between insulators was no better than predicting none.", "caveats": ["By our own rule, a cell is partly crystallised if its cations' strongest Bragg peak is over half a perfect crystal's. Glassy ones have 0.15 to 0.4 of it, and some lie between.", "The hybrid's gaps of these glasses can miss those of real films by about 2 eV either way. Silica's is 9.9 eV against a measured 8.9 (Afanas'ev and Stesmans, 2000), and MgO's barriers on GaN are 2.3 eV for holes and 0.1 for electrons, against a measured 1.2 and 2.8 (Supardan and colleagues, 2019)."], "quench_ps": 13.8, "partly_crystallised": false, "strongest_bragg_peak_of_the_cations": 0.301, "barriers_ev": {"electrons": 0.986, "holes": 1.253}, "r2scan_gap_at_one_k_point_ev": 1.886, "largest_force_left_ev_angstrom": 0.456, "structure_from_learned_potential": {"lattice_angstrom": [[9.228, 5.328, 0.0], [-9.228, 5.328, 0.0], [0.0, 0.0, 48.425]], "sites_fractional": [["Si", 0.9988, 0.5029, 0.5644], ["Si", 0.1687, 0.8356, 0.5651], ["Si", 0.9953, 0.0025, 0.5667], ["Si", 0.169, 0.334, 0.5656], ["Si", 0.3345, 0.674, 0.5653], ["Si", 0.3325, 0.1695, 0.5646], ["Si", 0.4977, 0.4991, 0.5656], ["Si", 0.6705, 0.8389, 0.5656], ["Si", 0.4977, 0.999, 0.5655], ["Si", 0.6722, 0.3398, 0.5655], ["Si", 0.8343, 0.6677, 0.564], ["Si", 0.8322, 0.163, 0.5664], ["C", 0.1659, 0.6679, 0.5523], ["C", 0.3334, 0.0033, 0.5527], ["C", 0.1656, 0.1675, 0.5526], ["C", 0.3335, 0.5041, 0.5535], ["C", 0.5015, 0.8359, 0.5523], ["C", 0.5023, 0.3353, 0.553], ["C", 0.6652, 0.6663, 0.5537], ["C", 0.8336, 0.0016, 0.5512], ["C", 0.6657, 0.1687, 0.5543], ["C", 0.8342, 0.5018, 0.551], ["C", 0.0013, 0.8363, 0.5537], ["C", 0.0012, 0.3349, 0.5544], ["Si", 0.1663, 0.6667, 0.5135], ["Si", 0.3333, 0.0007, 0.5136], ["Si", 0.1658, 0.1664, 0.5137], ["Si", 0.3334, 0.501, 0.5139], ["Si", 0.5006, 0.834, 0.5137], ["Si", 0.5008, 0.3337, 0.5137], ["Si", 0.666, 0.6664, 0.514], ["Si", 0.8334, 0.0004, 0.5135], ["Si", 0.6662, 0.1666, 0.5143], ["Si", 0.8333, 0.5001, 0.5129], ["Si", 0.0004, 0.8342, 0.5141], ["Si", 0.0004, 0.3332, 0.5143], ["C", 0.1667, 0.5, 0.501], ["C", 0.3333, 0.8333, 0.501], ["C", 0.1667, 1.0, 0.501], ["C", 0.3333, 0.3333, 0.501], ["C", 0.5, 0.6667, 0.501], ["C", 0.5, 0.1667, 0.501], ["C", 0.6667, 0.5, 0.501], ["C", 0.8333, 0.8333, 0.501], ["C", 0.6667, 1.0, 0.501], ["C", 0.8333, 0.3333, 0.501], ["C", 0.0, 0.6667, 0.501], ["C", 0.0, 0.1667, 0.501], ["Si", 0.1667, 0.5, 0.4619], ["Si", 0.3333, 0.8333, 0.4619], ["Si", 0.1667, 1.0, 0.4619], ["Si", 0.3333, 0.3333, 0.4619], ["Si", 0.5, 0.6667, 0.4619], ["Si", 0.5, 0.1667, 0.4619], ["Si", 0.6667, 0.5, 0.4619], ["Si", 0.8333, 0.8333, 0.4619], ["Si", 0.6667, 1.0, 0.4619], ["Si", 0.8333, 0.3333, 0.4619], ["Si", 0.0, 0.6667, 0.4619], ["Si", 0.0, 0.1667, 0.4619], ["C", 0.1667, 0.6667, 0.4489], ["C", 0.3333, 0.0, 0.4489], ["C", 0.1667, 0.1667, 0.4489], ["C", 0.3333, 0.5, 0.4489], ["C", 0.5, 0.8333, 0.4489], ["C", 0.5, 0.3333, 0.4489], ["C", 0.6667, 0.6667, 0.4489], ["C", 0.8333, 0.0, 0.4489], ["C", 0.6667, 0.1667, 0.4489], ["C", 0.8333, 0.5, 0.4489], ["C", 0.0, 0.8333, 0.4489], ["C", 0.0, 0.3333, 0.4489], ["Si", 0.1667, 0.6667, 0.4099], ["Si", 0.3333, 0.0, 0.4099], ["Si", 0.1667, 0.1667, 0.4099], ["Si", 0.3333, 0.5, 0.4099], ["Si", 0.5, 0.8333, 0.4099], ["Si", 0.5, 0.3333, 0.4099], ["Si", 0.6667, 0.6667, 0.4099], ["Si", 0.8333, 0.0, 0.4099], ["Si", 0.6667, 0.1667, 0.4099], ["Si", 0.8333, 0.5, 0.4099], ["Si", 0.0, 0.8333, 0.4099], ["Si", 0.0, 0.3333, 0.4099], ["C", 1.0, 0.5, 0.397], ["C", 0.1667, 0.8333, 0.397], ["C", 0.0, 0.0, 0.397], ["C", 0.1667, 0.3333, 0.397], ["C", 0.3333, 0.6667, 0.397], ["C", 0.3333, 0.1667, 0.397], ["C", 0.5, 0.5, 0.397], ["C", 0.6667, 0.8333, 0.397], ["C", 0.5, 1.0, 0.397], ["C", 0.6667, 0.3333, 0.397], ["C", 0.8333, 0.6667, 0.397], ["C", 0.8333, 0.1667, 0.397], ["Si", 1.0, 0.5, 0.3579], ["Si", 0.1667, 0.8333, 0.3579], ["Si", 0.0, 0.0, 0.3579], ["Si", 0.1667, 0.3333, 0.3579], ["Si", 0.3333, 0.6667, 0.3579], ["Si", 0.3333, 0.1667, 0.3579], ["Si", 0.5, 0.5, 0.3579], ["Si", 0.6667, 0.8333, 0.3579], ["Si", 0.5, 1.0, 0.3579], ["Si", 0.6667, 0.3333, 0.3579], ["Si", 0.8333, 0.6667, 0.3579], ["Si", 0.8333, 0.1667, 0.3579], ["C", 0.1667, 0.6667, 0.3449], ["C", 0.3333, 0.0, 0.3449], ["C", 0.1667, 0.1667, 0.3449], ["C", 0.3333, 0.5, 0.3449], ["C", 0.5, 0.8333, 0.3449], ["C", 0.5, 0.3333, 0.3449], ["C", 0.6667, 0.6667, 0.3449], ["C", 0.8333, 0.0, 0.3449], ["C", 0.6667, 0.1667, 0.3449], ["C", 0.8333, 0.5, 0.3449], ["C", 0.0, 0.8333, 0.3449], ["C", 0.0, 0.3333, 0.3449], ["H", 0.1667, 0.6667, 0.3228], ["H", 0.3333, 0.0, 0.3228], ["H", 0.1667, 0.1667, 0.3228], ["H", 0.3333, 0.5, 0.3228], ["H", 0.5, 0.8333, 0.3228], ["H", 0.5, 0.3333, 0.3228], ["H", 0.6667, 0.6667, 0.3228], ["H", 0.8333, 0.0, 0.3228], ["H", 0.6667, 0.1667, 0.3228], ["H", 0.8333, 0.5, 0.3228], ["H", 0.0, 0.8333, 0.3228], ["H", 0.0, 0.3333, 0.3228], ["Si", 0.9969, 0.4995, 0.001], ["Si", 0.1659, 0.8363, 0.9991], ["Si", 0.9986, 0.0061, 0.9996], ["Si", 0.1688, 0.3376, 0.0007], ["Si", 0.3339, 0.6678, 0.0006], ["Si", 0.3294, 0.1736, 0.9976], ["Si", 0.5008, 0.5032, 0.0022], ["Si", 0.67, 0.8362, 0.9979], ["Si", 0.4953, 0.9995, 0.9987], ["Si", 0.6676, 0.3342, 0.001], ["Si", 0.8268, 0.6662, 0.9987], ["Si", 0.8331, 0.1714, 0.001], ["C", 0.1649, 0.6676, 0.0124], ["C", 0.3311, 0.0042, 0.0118], ["C", 0.1646, 0.1689, 0.0132], ["C", 0.3339, 0.5032, 0.014], ["C", 0.5018, 0.8355, 0.012], ["C", 0.5007, 0.3342, 0.0127], ["C", 0.6669, 0.6714, 0.0135], ["C", 0.8312, 0.0032, 0.0125], ["C", 0.6635, 0.1656, 0.0129], ["C", 0.8323, 0.5026, 0.0133], ["C", 0.9974, 0.8349, 0.0111], ["C", 0.0, 0.3356, 0.0136], ["Si", 0.1663, 0.6668, 0.0518], ["Si", 0.3329, 0.0012, 0.0512], ["Si", 0.1664, 0.1667, 0.0518], ["Si", 0.3334, 0.5008, 0.0525], ["Si", 0.5009, 0.8338, 0.0514], ["Si", 0.4999, 0.3327, 0.0518], ["Si", 0.667, 0.6681, 0.052], ["Si", 0.8326, 0.0004, 0.0517], ["Si", 0.6656, 0.1658, 0.052], ["Si", 0.833, 0.5008, 0.0521], ["Si", 0.9996, 0.8337, 0.0511], ["Si", 0.0001, 0.3335, 0.0524], ["C", 0.1667, 0.5, 0.0649], ["C", 0.3333, 0.8333, 0.0649], ["C", 0.1667, 1.0, 0.0649], ["C", 0.3333, 0.3333, 0.0649], ["C", 0.5, 0.6667, 0.0649], ["C", 0.5, 0.1667, 0.0649], ["C", 0.6667, 0.5, 0.0649], ["C", 0.8333, 0.8333, 0.0649], ["C", 0.6667, 1.0, 0.0649], ["C", 0.8333, 0.3333, 0.0649], ["C", 0.0, 0.6667, 0.0649], ["C", 0.0, 0.1667, 0.0649], ["Si", 0.1667, 0.5, 0.104], ["Si", 0.3333, 0.8333, 0.104], ["Si", 0.1667, 1.0, 0.104], ["Si", 0.3333, 0.3333, 0.104], ["Si", 0.5, 0.6667, 0.104], ["Si", 0.5, 0.1667, 0.104], ["Si", 0.6667, 0.5, 0.104], ["Si", 0.8333, 0.8333, 0.104], ["Si", 0.6667, 1.0, 0.104], ["Si", 0.8333, 0.3333, 0.104], ["Si", 0.0, 0.6667, 0.104], ["Si", 0.0, 0.1667, 0.104], ["C", 0.1667, 0.6667, 0.117], ["C", 0.3333, 0.0, 0.117], ["C", 0.1667, 0.1667, 0.117], ["C", 0.3333, 0.5, 0.117], ["C", 0.5, 0.8333, 0.117], ["C", 0.5, 0.3333, 0.117], ["C", 0.6667, 0.6667, 0.117], ["C", 0.8333, 0.0, 0.117], ["C", 0.6667, 0.1667, 0.117], ["C", 0.8333, 0.5, 0.117], ["C", 0.0, 0.8333, 0.117], ["C", 0.0, 0.3333, 0.117], ["Si", 0.1667, 0.6667, 0.156], ["Si", 0.3333, 0.0, 0.156], ["Si", 0.1667, 0.1667, 0.156], ["Si", 0.3333, 0.5, 0.156], ["Si", 0.5, 0.8333, 0.156], ["Si", 0.5, 0.3333, 0.156], ["Si", 0.6667, 0.6667, 0.156], ["Si", 0.8333, 0.0, 0.156], ["Si", 0.6667, 0.1667, 0.156], ["Si", 0.8333, 0.5, 0.156], ["Si", 0.0, 0.8333, 0.156], ["Si", 0.0, 0.3333, 0.156], ["C", 1.0, 0.5, 0.1689], ["C", 0.1667, 0.8333, 0.1689], ["C", 0.0, 0.0, 0.1689], ["C", 0.1667, 0.3333, 0.1689], ["C", 0.3333, 0.6667, 0.1689], ["C", 0.3333, 0.1667, 0.1689], ["C", 0.5, 0.5, 0.1689], ["C", 0.6667, 0.8333, 0.1689], ["C", 0.5, 1.0, 0.1689], ["C", 0.6667, 0.3333, 0.1689], ["C", 0.8333, 0.6667, 0.1689], ["C", 0.8333, 0.1667, 0.1689], ["Si", 1.0, 0.5, 0.208], ["Si", 0.1667, 0.8333, 0.208], ["Si", 0.0, 0.0, 0.208], ["Si", 0.1667, 0.3333, 0.208], ["Si", 0.3333, 0.6667, 0.208], ["Si", 0.3333, 0.1667, 0.208], ["Si", 0.5, 0.5, 0.208], ["Si", 0.6667, 0.8333, 0.208], ["Si", 0.5, 1.0, 0.208], ["Si", 0.6667, 0.3333, 0.208], ["Si", 0.8333, 0.6667, 0.208], ["Si", 0.8333, 0.1667, 0.208], ["C", 0.1667, 0.6667, 0.221], ["C", 0.3333, 0.0, 0.221], ["C", 0.1667, 0.1667, 0.221], ["C", 0.3333, 0.5, 0.221], ["C", 0.5, 0.8333, 0.221], ["C", 0.5, 0.3333, 0.221], ["C", 0.6667, 0.6667, 0.221], ["C", 0.8333, 0.0, 0.221], ["C", 0.6667, 0.1667, 0.221], ["C", 0.8333, 0.5, 0.221], ["C", 0.0, 0.8333, 0.221], ["C", 0.0, 0.3333, 0.221], ["H", 0.1667, 0.6667, 0.2431], ["H", 0.3333, 0.0, 0.2431], ["H", 0.1667, 0.1667, 0.2431], ["H", 0.3333, 0.5, 0.2431], ["H", 0.5, 0.8333, 0.2431], ["H", 0.5, 0.3333, 0.2431], ["H", 0.6667, 0.6667, 0.2431], ["H", 0.8333, 0.0, 0.2431], ["H", 0.6667, 0.1667, 0.2431], ["H", 0.8333, 0.5, 0.2431], ["H", 0.0, 0.8333, 0.2431], ["H", 0.0, 0.3333, 0.2431], ["O", 0.7499, 0.7673, 0.916], ["O", 0.5001, 0.5043, 0.9689], ["O", 0.3153, 0.4748, 0.7039], ["Nb", 0.8222, 0.9965, 0.6257], ["O", 0.5614, 0.4036, 0.7011], ["O", 0.206, 0.6785, 0.9157], ["O", 0.7987, 0.6516, 0.9655], ["O", 0.7315, 0.3174, 0.6716], ["O", 0.0175, 0.3193, 0.8379], ["O", 0.7893, 0.0048, 0.6986], ["O", 0.2241, 0.5971, 0.8619], ["O", 0.4676, 0.9727, 0.5992], ["O", 0.2979, 0.7753, 0.8052], ["O", 0.3311, 0.7011, 0.5989], ["O", 0.0271, 0.6098, 0.7609], ["O", 0.9119, 0.317, 0.7571], ["O", 0.7305, 0.0253, 0.8564], ["O", 0.9699, 0.4727, 0.9666], ["Nb", 0.3224, 0.8159, 0.9436], ["O", 0.9864, 0.0481, 0.8327], ["O", 0.6844, 0.849, 0.5983], ["O", 0.4465, 0.9007, 0.8644], ["O", 0.8194, 0.0767, 0.7917], ["O", 0.5435, 0.6989, 0.6918], ["P", 0.8347, 0.336, 0.954], ["O", 0.6081, 0.5339, 0.6548], ["O", 0.7047, 0.377, 0.6], ["O", 0.8556, 0.7677, 0.8556], ["O", 0.8336, 0.3376, 0.9237], ["O", 0.2361, 0.8752, 0.7576], ["O", 0.6549, 0.881, 0.6488], ["O", 0.403, 0.8739, 0.7053], ["Nb", 0.4128, 0.9471, 0.742], ["O", 0.8227, 0.4781, 0.716], ["O", 0.1948, 0.836, 0.5988], ["O", 0.7843, 0.0366, 0.9135], ["O", 0.8609, 0.541, 0.6416], ["Nb", 0.5969, 0.2828, 0.7263], ["O", 0.867, 0.1609, 0.6504], ["O", 0.9709, 0.3326, 0.7014], ["O", 0.3097, 0.1854, 0.9127], ["O", 0.1815, 0.3553, 0.9678], ["Nb", 0.7354, 0.5101, 0.6775], ["O", 0.4783, 0.8703, 0.9151], ["Nb", 0.3635, 0.679, 0.7131], ["O", 0.8272, 0.1481, 0.599], ["O", 0.5646, 0.0372, 0.7684], ["O", 0.3331, 0.6795, 0.9664], ["O", 0.9761, 0.5114, 0.5987], ["O", 0.332, 0.3162, 0.6429], ["Nb", 0.8588, 0.9442, 0.9342], ["O", 0.7615, 0.2504, 0.8156], ["O", 0.1781, 0.8294, 0.9653], ["O", 0.1585, 0.6014, 0.7136], ["Nb", 0.0256, 0.8947, 0.8454], ["O", 0.6815, 0.4779, 0.9196], ["O", 0.0682, 0.8609, 0.8086], ["O", 0.3489, 0.5745, 0.6495], ["O", 0.8361, 0.1989, 0.9664], ["Nb", 0.0371, 0.4989, 0.8466], ["O", 0.696, 0.3314, 0.9667], ["P", 0.1956, 0.0367, 0.903], ["O", 0.1979, 0.3319, 0.5999], ["O", 0.4777, 0.9814, 0.9652], ["Nb", 0.7429, 0.205, 0.7794], ["O", 0.3334, 0.1935, 0.5989], ["O", 0.8882, 0.4645, 0.8708], ["Nb", 0.1393, 0.7497, 0.7911], ["Nb", 0.6335, 0.5987, 0.9379], ["O", 0.2549, 0.9316, 0.9081], ["P", 0.3309, 0.8365, 0.6134], ["O", 0.4681, 0.4652, 0.5997], ["Nb", 0.8106, 0.2022, 0.6844], ["Nb", 0.7451, 0.8419, 0.679], ["P", 0.8434, 0.5169, 0.6115], ["Nb", 0.9817, 0.4812, 0.7326], ["O", 0.8375, 0.6473, 0.598], ["O", 0.0137, 0.5691, 0.8143], ["O", 0.3209, 0.1979, 0.9652], ["O", 0.1437, 0.3004, 0.9154], ["O", 0.4477, 0.5114, 0.9206], ["O", 0.4112, 0.7431, 0.7479], ["O", 0.3271, 0.8399, 0.6431], ["O", 0.6902, 0.8375, 0.9637], ["O", 0.9828, 0.018, 0.9663], ["Nb", 0.4172, 0.4963, 0.6711], ["Nb", 0.6147, 0.0023, 0.889], ["O", 0.6653, 0.1597, 0.7162], ["O", 0.4114, 0.1249, 0.7311], ["Nb", 0.7035, 0.3786, 0.8889], ["O", 0.0412, 0.98, 0.9156], ["O", 0.9036, 0.9241, 0.6519], ["P", 0.3319, 0.3273, 0.6123], ["O", 0.596, 0.392, 0.8645], ["O", 0.6063, 0.1667, 0.8912], ["O", 0.1723, 0.0391, 0.8717], ["Nb", 0.286, 0.3322, 0.9365], ["O", 0.8165, 0.7038, 0.6892], ["Nb", 0.8676, 0.1262, 0.8286], ["O", 0.9809, 0.0063, 0.5995], ["O", 0.1188, 0.7716, 0.8604], ["O", 0.66, 0.3255, 0.7625], ["Nb", 0.2661, 0.7737, 0.8805]]}, "structure_after_r2scan": {"lattice_angstrom": [[9.228, 5.328, 0.0], [-9.228, 5.328, 0.0], [0.0, 0.0, 48.425]], "sites_fractional": [["Si", 0.9992, 0.499, 0.564], ["Si", 0.1683, 0.8328, 0.5655], ["Si", 0.9958, 0.0001, 0.5665], ["Si", 0.1684, 0.3317, 0.5655], ["Si", 0.3343, 0.6707, 0.5654], ["Si", 0.3323, 0.1676, 0.5649], ["Si", 0.4984, 0.498, 0.5656], ["Si", 0.6705, 0.836, 0.5662], ["Si", 0.4974, 0.996, 0.5659], ["Si", 0.6708, 0.3349, 0.5651], ["Si", 0.8345, 0.6634, 0.5656], ["Si", 0.8318, 0.159, 0.5672], ["C", 0.1659, 0.6656, 0.5523], ["C", 0.3332, 0.0015, 0.553], ["C", 0.1661, 0.1656, 0.5526], ["C", 0.3336, 0.502, 0.5534], ["C", 0.5016, 0.8333, 0.5525], ["C", 0.502, 0.3332, 0.5531], ["C", 0.6667, 0.6641, 0.5542], ["C", 0.8331, 0.9987, 0.5514], ["C", 0.6655, 0.165, 0.5544], ["C", 0.8338, 0.4992, 0.5512], ["C", 0.0003, 0.8324, 0.5542], ["C", 0.0006, 0.3313, 0.5543], ["Si", 0.1664, 0.6664, 0.5136], ["Si", 0.3332, 0.0006, 0.5139], ["Si", 0.1658, 0.166, 0.5138], ["Si", 0.3334, 0.5008, 0.514], ["Si", 0.5008, 0.8336, 0.5139], ["Si", 0.5007, 0.3332, 0.5138], ["Si", 0.6666, 0.6662, 0.5143], ["Si", 0.8332, 0.9999, 0.5137], ["Si", 0.6662, 0.1657, 0.5144], ["Si", 0.8332, 0.5, 0.5131], ["Si", 0.9999, 0.8331, 0.5144], ["Si", 0.0002, 0.3322, 0.5143], ["C", 0.1667, 0.5, 0.501], ["C", 0.3333, 0.8333, 0.501], ["C", 0.1667, 1.0, 0.501], ["C", 0.3333, 0.3333, 0.501], ["C", 0.5, 0.6667, 0.501], ["C", 0.5, 0.1667, 0.501], ["C", 0.6667, 0.5, 0.501], ["C", 0.8333, 0.8333, 0.501], ["C", 0.6667, 1.0, 0.501], ["C", 0.8333, 0.3333, 0.501], ["C", 0.0, 0.6667, 0.501], ["C", 0.0, 0.1667, 0.501], ["Si", 0.1667, 0.5, 0.4619], ["Si", 0.3333, 0.8333, 0.4619], ["Si", 0.1667, 1.0, 0.4619], ["Si", 0.3333, 0.3333, 0.4619], ["Si", 0.5, 0.6667, 0.4619], ["Si", 0.5, 0.1667, 0.4619], ["Si", 0.6667, 0.5, 0.4619], ["Si", 0.8333, 0.8333, 0.4619], ["Si", 0.6667, 1.0, 0.4619], ["Si", 0.8333, 0.3333, 0.4619], ["Si", 0.0, 0.6667, 0.4619], ["Si", 0.0, 0.1667, 0.4619], ["C", 0.1667, 0.6667, 0.4489], ["C", 0.3333, 0.0, 0.4489], ["C", 0.1667, 0.1667, 0.4489], ["C", 0.3333, 0.5, 0.4489], ["C", 0.5, 0.8333, 0.4489], ["C", 0.5, 0.3333, 0.4489], ["C", 0.6667, 0.6667, 0.4489], ["C", 0.8333, 0.0, 0.4489], ["C", 0.6667, 0.1667, 0.4489], ["C", 0.8333, 0.5, 0.4489], ["C", 0.0, 0.8333, 0.4489], ["C", 0.0, 0.3333, 0.4489], ["Si", 0.1667, 0.6667, 0.4099], ["Si", 0.3333, 0.0, 0.4099], ["Si", 0.1667, 0.1667, 0.4099], ["Si", 0.3333, 0.5, 0.4099], ["Si", 0.5, 0.8333, 0.4099], ["Si", 0.5, 0.3333, 0.4099], ["Si", 0.6667, 0.6667, 0.4099], ["Si", 0.8333, 0.0, 0.4099], ["Si", 0.6667, 0.1667, 0.4099], ["Si", 0.8333, 0.5, 0.4099], ["Si", 0.0, 0.8333, 0.4099], ["Si", 0.0, 0.3333, 0.4099], ["C", 1.0, 0.5, 0.397], ["C", 0.1667, 0.8333, 0.397], ["C", 0.0, 0.0, 0.397], ["C", 0.1667, 0.3333, 0.397], ["C", 0.3333, 0.6667, 0.397], ["C", 0.3333, 0.1667, 0.397], ["C", 0.5, 0.5, 0.397], ["C", 0.6667, 0.8333, 0.397], ["C", 0.5, 1.0, 0.397], ["C", 0.6667, 0.3333, 0.397], ["C", 0.8333, 0.6667, 0.397], ["C", 0.8333, 0.1667, 0.397], ["Si", 1.0, 0.5, 0.3579], ["Si", 0.1667, 0.8333, 0.3579], ["Si", 0.0, 0.0, 0.3579], ["Si", 0.1667, 0.3333, 0.3579], ["Si", 0.3333, 0.6667, 0.3579], ["Si", 0.3333, 0.1667, 0.3579], ["Si", 0.5, 0.5, 0.3579], ["Si", 0.6667, 0.8333, 0.3579], ["Si", 0.5, 1.0, 0.3579], ["Si", 0.6667, 0.3333, 0.3579], ["Si", 0.8333, 0.6667, 0.3579], ["Si", 0.8333, 0.1667, 0.3579], ["C", 0.1667, 0.6667, 0.3449], ["C", 0.3333, 0.0, 0.3449], ["C", 0.1667, 0.1667, 0.3449], ["C", 0.3333, 0.5, 0.3449], ["C", 0.5, 0.8333, 0.3449], ["C", 0.5, 0.3333, 0.3449], ["C", 0.6667, 0.6667, 0.3449], ["C", 0.8333, 0.0, 0.3449], ["C", 0.6667, 0.1667, 0.3449], ["C", 0.8333, 0.5, 0.3449], ["C", 0.0, 0.8333, 0.3449], ["C", 0.0, 0.3333, 0.3449], ["H", 0.1667, 0.6667, 0.3228], ["H", 0.3333, 0.0, 0.3228], ["H", 0.1667, 0.1667, 0.3228], ["H", 0.3333, 0.5, 0.3228], ["H", 0.5, 0.8333, 0.3228], ["H", 0.5, 0.3333, 0.3228], ["H", 0.6667, 0.6667, 0.3228], ["H", 0.8333, 0.0, 0.3228], ["H", 0.6667, 0.1667, 0.3228], ["H", 0.8333, 0.5, 0.3228], ["H", 0.0, 0.8333, 0.3228], ["H", 0.0, 0.3333, 0.3228], ["Si", 0.9965, 0.4972, 0.0008], ["Si", 0.1664, 0.8331, 0.9994], ["Si", 0.9985, 0.0033, 1.0], ["Si", 0.1689, 0.334, 0.0], ["Si", 0.3337, 0.6661, 0.0012], ["Si", 0.3298, 0.1688, 0.9996], ["Si", 0.501, 0.5011, 0.0016], ["Si", 0.6678, 0.8362, 0.0005], ["Si", 0.4949, 0.9961, 0.9994], ["Si", 0.6673, 0.3322, 0.0007], ["Si", 0.8259, 0.6663, 0.9976], ["Si", 0.8329, 0.1688, 0.0016], ["C", 0.1638, 0.6648, 0.0126], ["C", 0.3312, 0.0006, 0.0125], ["C", 0.1641, 0.1665, 0.0136], ["C", 0.3337, 0.5004, 0.0135], ["C", 0.5002, 0.8339, 0.0132], ["C", 0.5013, 0.3327, 0.0129], ["C", 0.6664, 0.6693, 0.0135], ["C", 0.8328, 0.0028, 0.0134], ["C", 0.6631, 0.1641, 0.0129], ["C", 0.8318, 0.5022, 0.0125], ["C", 0.9973, 0.8324, 0.0109], ["C", 0.001, 0.3342, 0.0134], ["Si", 0.1657, 0.6659, 0.0518], ["Si", 0.3328, 0.0002, 0.0515], ["Si", 0.1659, 0.1663, 0.052], ["Si", 0.3334, 0.5001, 0.0522], ["Si", 0.5004, 0.8334, 0.0519], ["Si", 0.5004, 0.3327, 0.0519], ["Si", 0.6669, 0.6673, 0.052], ["Si", 0.8333, 0.0007, 0.0521], ["Si", 0.6652, 0.1655, 0.052], ["Si", 0.8329, 0.501, 0.0517], ["Si", 0.9993, 0.8329, 0.051], ["Si", 0.0006, 0.3334, 0.0521], ["C", 0.1667, 0.5, 0.0649], ["C", 0.3333, 0.8333, 0.0649], ["C", 0.1667, 1.0, 0.0649], ["C", 0.3333, 0.3333, 0.0649], ["C", 0.5, 0.6667, 0.0649], ["C", 0.5, 0.1667, 0.0649], ["C", 0.6667, 0.5, 0.0649], ["C", 0.8333, 0.8333, 0.0649], ["C", 0.6667, 1.0, 0.0649], ["C", 0.8333, 0.3333, 0.0649], ["C", 0.0, 0.6667, 0.0649], ["C", 0.0, 0.1667, 0.0649], ["Si", 0.1667, 0.5, 0.104], ["Si", 0.3333, 0.8333, 0.104], ["Si", 0.1667, 1.0, 0.104], ["Si", 0.3333, 0.3333, 0.104], ["Si", 0.5, 0.6667, 0.104], ["Si", 0.5, 0.1667, 0.104], ["Si", 0.6667, 0.5, 0.104], ["Si", 0.8333, 0.8333, 0.104], ["Si", 0.6667, 1.0, 0.104], ["Si", 0.8333, 0.3333, 0.104], ["Si", 0.0, 0.6667, 0.104], ["Si", 0.0, 0.1667, 0.104], ["C", 0.1667, 0.6667, 0.117], ["C", 0.3333, 0.0, 0.117], ["C", 0.1667, 0.1667, 0.117], ["C", 0.3333, 0.5, 0.117], ["C", 0.5, 0.8333, 0.117], ["C", 0.5, 0.3333, 0.117], ["C", 0.6667, 0.6667, 0.117], ["C", 0.8333, 0.0, 0.117], ["C", 0.6667, 0.1667, 0.117], ["C", 0.8333, 0.5, 0.117], ["C", 0.0, 0.8333, 0.117], ["C", 0.0, 0.3333, 0.117], ["Si", 0.1667, 0.6667, 0.156], ["Si", 0.3333, 0.0, 0.156], ["Si", 0.1667, 0.1667, 0.156], ["Si", 0.3333, 0.5, 0.156], ["Si", 0.5, 0.8333, 0.156], ["Si", 0.5, 0.3333, 0.156], ["Si", 0.6667, 0.6667, 0.156], ["Si", 0.8333, 0.0, 0.156], ["Si", 0.6667, 0.1667, 0.156], ["Si", 0.8333, 0.5, 0.156], ["Si", 0.0, 0.8333, 0.156], ["Si", 0.0, 0.3333, 0.156], ["C", 1.0, 0.5, 0.1689], ["C", 0.1667, 0.8333, 0.1689], ["C", 0.0, 0.0, 0.1689], ["C", 0.1667, 0.3333, 0.1689], ["C", 0.3333, 0.6667, 0.1689], ["C", 0.3333, 0.1667, 0.1689], ["C", 0.5, 0.5, 0.1689], ["C", 0.6667, 0.8333, 0.1689], ["C", 0.5, 1.0, 0.1689], ["C", 0.6667, 0.3333, 0.1689], ["C", 0.8333, 0.6667, 0.1689], ["C", 0.8333, 0.1667, 0.1689], ["Si", 1.0, 0.5, 0.208], ["Si", 0.1667, 0.8333, 0.208], ["Si", 0.0, 0.0, 0.208], ["Si", 0.1667, 0.3333, 0.208], ["Si", 0.3333, 0.6667, 0.208], ["Si", 0.3333, 0.1667, 0.208], ["Si", 0.5, 0.5, 0.208], ["Si", 0.6667, 0.8333, 0.208], ["Si", 0.5, 1.0, 0.208], ["Si", 0.6667, 0.3333, 0.208], ["Si", 0.8333, 0.6667, 0.208], ["Si", 0.8333, 0.1667, 0.208], ["C", 0.1667, 0.6667, 0.221], ["C", 0.3333, 0.0, 0.221], ["C", 0.1667, 0.1667, 0.221], ["C", 0.3333, 0.5, 0.221], ["C", 0.5, 0.8333, 0.221], ["C", 0.5, 0.3333, 0.221], ["C", 0.6667, 0.6667, 0.221], ["C", 0.8333, 0.0, 0.221], ["C", 0.6667, 0.1667, 0.221], ["C", 0.8333, 0.5, 0.221], ["C", 0.0, 0.8333, 0.221], ["C", 0.0, 0.3333, 0.221], ["H", 0.1667, 0.6667, 0.2431], ["H", 0.3333, 0.0, 0.2431], ["H", 0.1667, 0.1667, 0.2431], ["H", 0.3333, 0.5, 0.2431], ["H", 0.5, 0.8333, 0.2431], ["H", 0.5, 0.3333, 0.2431], ["H", 0.6667, 0.6667, 0.2431], ["H", 0.8333, 0.0, 0.2431], ["H", 0.6667, 0.1667, 0.2431], ["H", 0.8333, 0.5, 0.2431], ["H", 0.0, 0.8333, 0.2431], ["H", 0.0, 0.3333, 0.2431], ["O", 0.6874, 0.7247, 0.9186], ["O", 0.507, 0.4986, 0.9683], ["O", 0.3725, 0.4574, 0.7078], ["Nb", 0.8269, 0.986, 0.6261], ["O", 0.6119, 0.4128, 0.7056], ["O", 0.2639, 0.6559, 0.917], ["O", 0.7993, 0.6625, 0.9638], ["O", 0.7325, 0.2842, 0.6826], ["O", 0.0715, 0.2783, 0.8373], ["O", 0.8433, 0.9908, 0.6997], ["O", 0.2445, 0.5647, 0.8647], ["O", 0.4661, 0.968, 0.5996], ["O", 0.3664, 0.7702, 0.8034], ["O", 0.33, 0.6951, 0.5992], ["O", 0.0783, 0.5973, 0.7613], ["O", 0.9645, 0.3069, 0.7564], ["O", 0.775, 0.0298, 0.856], ["O", 0.9686, 0.4679, 0.9663], ["Nb", 0.3253, 0.8135, 0.9439], ["O", 0.9906, 0.9844, 0.8306], ["O", 0.6826, 0.8417, 0.599], ["O", 0.4995, 0.8394, 0.8649], ["O", 0.8504, 0.0559, 0.7896], ["O", 0.5982, 0.6893, 0.6956], ["P", 0.8346, 0.3292, 0.9538], ["O", 0.6335, 0.5206, 0.6573], ["O", 0.7018, 0.3641, 0.5997], ["O", 0.905, 0.7001, 0.8527], ["O", 0.8376, 0.3222, 0.9236], ["O", 0.2925, 0.865, 0.7569], ["O", 0.6742, 0.8602, 0.6513], ["O", 0.4441, 0.8708, 0.7028], ["Nb", 0.4723, 0.9392, 0.7428], ["O", 0.8871, 0.49, 0.7142], ["O", 0.1937, 0.8312, 0.5992], ["O", 0.7867, 0.0047, 0.9155], ["O", 0.8592, 0.4972, 0.6418], ["Nb", 0.6429, 0.2659, 0.7237], ["O", 0.8674, 0.1431, 0.6516], ["O", 0.0026, 0.3144, 0.701], ["O", 0.2668, 0.103, 0.9194], ["O", 0.1804, 0.3393, 0.9668], ["Nb", 0.7682, 0.5011, 0.68], ["O", 0.4739, 0.9077, 0.9122], ["Nb", 0.414, 0.6859, 0.7088], ["O", 0.8253, 0.1403, 0.5998], ["O", 0.5989, 0.0377, 0.7725], ["O", 0.3345, 0.677, 0.9677], ["O", 0.9769, 0.5, 0.5982], ["O", 0.3353, 0.3292, 0.6427], ["Nb", 0.8346, 0.8963, 0.9387], ["O", 0.833, 0.2557, 0.8143], ["O", 0.1793, 0.822, 0.9656], ["O", 0.2107, 0.5827, 0.7147], ["Nb", 0.0611, 0.8536, 0.844], ["O", 0.7085, 0.4673, 0.9138], ["O", 0.1279, 0.8446, 0.8074], ["O", 0.3836, 0.6065, 0.664], ["O", 0.8323, 0.1938, 0.9672], ["Nb", 0.0749, 0.4535, 0.8451], ["O", 0.6963, 0.3311, 0.9659], ["P", 0.1542, 0.9616, 0.9067], ["O", 0.1984, 0.3325, 0.6], ["O", 0.477, 0.9722, 0.9658], ["Nb", 0.7937, 0.1981, 0.7786], ["O", 0.3344, 0.195, 0.5995], ["O", 0.9279, 0.4373, 0.8682], ["Nb", 0.2026, 0.7374, 0.7906], ["Nb", 0.6189, 0.5456, 0.9347], ["O", 0.2105, 0.8541, 0.9106], ["P", 0.3295, 0.831, 0.6134], ["O", 0.4699, 0.4676, 0.5999], ["Nb", 0.8359, 0.173, 0.6888], ["Nb", 0.7864, 0.8295, 0.6788], ["P", 0.8424, 0.4986, 0.6115], ["Nb", 0.0304, 0.4728, 0.7326], ["O", 0.8381, 0.6342, 0.6], ["O", 0.0897, 0.5532, 0.8142], ["O", 0.3213, 0.1823, 0.9671], ["O", 0.1117, 0.2303, 0.9154], ["O", 0.4331, 0.4312, 0.919], ["O", 0.4782, 0.7538, 0.7444], ["O", 0.3253, 0.8314, 0.6431], ["O", 0.6883, 0.8519, 0.9668], ["O", 0.9807, 0.0074, 0.9663], ["Nb", 0.447, 0.4884, 0.6737], ["Nb", 0.6441, 0.9881, 0.8876], ["O", 0.7062, 0.1178, 0.722], ["O", 0.4614, 0.1157, 0.7295], ["Nb", 0.738, 0.3666, 0.8838], ["O", 0.0001, 0.8948, 0.919], ["O", 0.928, 0.9204, 0.6492], ["P", 0.3334, 0.3301, 0.6121], ["O", 0.6398, 0.3873, 0.8586], ["O", 0.6377, 0.1549, 0.8839], ["O", 0.1434, 0.9878, 0.876], ["Nb", 0.2575, 0.2753, 0.9365], ["O", 0.8657, 0.6992, 0.6872], ["Nb", 0.9077, 0.0968, 0.8269], ["O", 0.9852, 0.0049, 0.5992], ["O", 0.2012, 0.7904, 0.8579], ["O", 0.7171, 0.3179, 0.759], ["Nb", 0.3119, 0.753, 0.8822]]}, "definitions": "The barrier for holes is the channel's valence edge less the insulator's, and that for electrons is the insulator's conduction edge less the channel's. By our own rule, the glass's valence edge passes over one filled level for every 20 anions, which in oxides usually puts it 0.2 to 0.7 eV under the highest, and with nitrogen can put it further. Its conduction edge passes over up to as many empty levels that are spread over fewer than ten atoms.", "run_times": ["r²SCAN and HSE06 on the channel's crystal (8 atoms): 8 s on 16 vCPUs (Intel Xeon).", "melt, quench and vibrations of the glass with PET-MAD, 6 runs (105 atoms): 912 to 1,042 s each on 4 vCPUs (Intel Xeon).", "r²SCAN relaxation of the glass in the DFT code, 6 runs (105 atoms): 412 to 742 s each on 16 vCPUs (AMD EPYC, Intel Xeon).", "levels of the glass in the DFT code, once with HSE06 and twice with dielectric-dependent PBE0, 6 runs (105 atoms): 262 to 660 s each on 16 vCPUs (AMD EPYC).", "melt and quench of the insulator on the channel with PET-MAD, 10 runs (271 atoms): 1,289 to 2,453 s each on 16 vCPUs (AMD EPYC).", "r²SCAN relaxation of the stack in the DFT code, 10 runs (367 atoms): 304 to 1,024 s each on 16 vCPUs (AMD EPYC, Intel Xeon)."]}